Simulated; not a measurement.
{"formula": "Sr2BeHfS5", "space_group": "Cmc2_1", "property": "band gap", "method": {"name": "HSE06, without phonons or spin–orbit coupling, but for the values that name the coupling", "program": "dft", "known_error": "In our tests on 150 semiconductors to which it gave 1 to 4 eV, HSE06 missed the measured gap by 0.3 eV on average, and was up to about 1 eV too narrow in ionic ones."}, "notes": ["The change that spin–orbit coupling makes to the gap is from HSE06 made self-consistent with it.", "Coordinates of k are in the reciprocal axes of the conventional cell."], "structure": {"cell": {"a": 3.817, "b": 16.973, "c": 12.264}, "sites": [["Sr", "4a", 0, 0.1124, 0], ["Sr", "4a", 0, 0.1207, 0.3564], ["Be", "4a", 0, 0.4372, 0.2579], ["Hf", "4a", 0, 0.1996, 0.6609], ["S", "4a", 0, 0.0499, 0.666], ["S", "4a", 0, 0.2961, 0.0211], ["S", "4a", 0, 0.3104, 0.3045], ["S", "4a", 0, 0.3458, 0.6758], ["S", "4a", 0, 0.4965, 0.4022]], "relaxed_in": "r²SCAN", "starting_structure": "a calculated one from the Alexandria database"}, "values": {"band_gap_eV": 1.91, "gap_type": "indirect", "valence_top_at": "Γ", "conduction_bottom_at": "zone-boundary point k = (0, 1, 0)", "least_direct_gap_eV": 2.03, "least_direct_gap_at": "Γ", "band_gap_with_spin_orbit_eV": 1.9, "least_direct_gap_with_spin_orbit_eV": 2.02}, "ground_state": {"method": "r²SCAN", "program": "dft", "energy_above_hull_meV_per_atom": 41, "band_gap_eV": 1.37, "band_gap_with_spin_orbit_eV": 1.36, "magnetic_order": "none"}, "run_times": {"this_property": ["HSE06 single point with band energies (18 atoms, 81 k-points, bands at 3 k-points): 69 s on 32 vCPUs (Intel Xeon).", "HSE06 single point with band energies (18 atoms, 10 k-points, bands at 1 k-point): 29 s on 16 vCPUs (Intel Xeon).", "HSE06+SOC single point with band energies (18 atoms, 10 k-points, bands at 1 k-point): 87 s on 32 vCPUs (Intel Xeon).", "Together these used 91 vCPU-minutes."]}}